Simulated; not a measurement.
{"formula": "NbRhIrGa", "space_group": "I-4m2", "property": "optical response and colour of a metal", "method": {"name": "r²SCAN", "program": "dft", "known_error": "In our tests on 21 metals, its reflectance near 633 nm missed the measured one by 4 percentage points in the median, but by 19 to 28 in copper, TiN and AuAl₂, and in an earlier test by 38 in VN."}, "notes": ["The spectrum is that of independent particles, without local fields or spin–orbit coupling. The free electrons' damping isn't calculated, but taken as 0.1 eV. The transitions between bands are smeared by 0.1 eV, and their lifetimes, which would smooth peaks and dips, are left out.", "A reflectance is a flat surface's at normal incidence, and the colour is that of its mirror reflection in daylight. They and ε are means over polarisations. The film is free-standing and has that mean ε, and the sunlight is AM1.5G. The sphere is far smaller than the wavelength, and a value for a range is a mean over photon energy. The dip is the lowest clear local minimum from 390 to 750 nm, and its place is only rough.", "The lowest plasmon is taken as the first energy at which ε₁ rises through zero with an ε₂ under 2, or under 5 if that zero is sharp. The strongest peak of energy loss can lie far higher. Over 8 eV ε₁ often grazes zero, so the plasmon can be many eV wide, and another zero could have counted. Its energy hasn't been tested against measurement."], "values": {"unscreened_plasma_energy_of_free_electrons_eV": 2.96, "least_unscreened_plasma_energy_over_polarisations_eV": 2.11, "polarisation_of_plasmon_and_onset": "along c", "lowest_plasmon_eV": 14.7, "interband_onset_eV": null, "reflectance_percent": {"450 nm": 56, "550 nm": 53, "633 nm": 52, "650 nm": 52}, "permittivity_at_633_nm": {"ε1": 15, "ε2": 24}, "dip_in_reflectance": {"wavelength_nm": 610, "reflectance_percent": 51}, "interband_ε2": {"0.5 eV": 45, "0.75 eV": 34, "1 eV": 28, "1.25 eV": 27, "1.5 eV": 27, "2 eV": 23, "3 eV": 28, "5 eV": 13}, "colour_CIELAB": {"L*": 78, "a*": 0, "b*": -3, "C*": 3}, "sunlight_absorbed_by_an_opaque_piece_percent": 45, "daylight_through_a_10_nm_film_percent": 16, "width_of_hyperbolic_range_eV": 0.0, "absorption_of_a_small_sphere_in_water_um2_per_um3": {"400 to 700 nm": 7.4, "700 to 1350 nm": 3.4}, "mean_interband_ε2_from_800_to_2500_nm": 31}, "structure": {"cell": {"a": 4.014, "c": 7.38}, "sites": [["Nb", "2a", 0, 0, 0], ["Rh", "2c", 0, 0.5, 0.25], ["Ir", "2d", 0, 0.5, 0.75], ["Ga", "2b", 0, 0, 0.5]], "relaxed_in": "r²SCAN", "starting_structure": "a calculated one from the Alexandria database"}, "ground_state": {"method": "r²SCAN", "program": "dft", "energy_above_hull_meV_per_atom": 11, "magnetic_order": "none"}, "notes_on_the_results": {"notes": ["The free electrons' plasma energy is 2.96 eV (2.1 across c and 4.2 along c). The plasmon is given for light polarised along c, where the crystal conducts best. That polarisation's ε₁ first rises through zero at 0.96 eV, but with an ε₂ of 29 that is too damped to count as a plasmon. The lowest zero that is sharp, or has little loss, is the plasmon at 14.70 eV.", "Up to 8 eV, the mean ε₂ of the transitions between bands has local peaks of 45 at 0.5 eV and 30 at 2.8 eV. For light polarised along c, the ε₂ of the transitions between bands is already over 1 at 0.3 eV, the lowest energy that is looked at, so no onset is given. A clear window, in which it stays under 1 just above the plasmon, is looked for only where the plasmon lies under 5 eV.", "At 633 nm, depending on the polarisation, it reflects 53% across c and 49% along c, a contrast of 4 points.", "The absorption of a small sphere of it in water has no strong, clear peak between 0.5 and 5 eV, but rises to 42 μm² per μm³ by 5 eV. The sphere's plasmon needs ε₁ near −3.5 and a small ε₂.", "From 0.3 eV, the lowest energy that is looked at, to 0.96 eV, ε₁ is negative for one polarisation and positive for another, and that is the widest of several such stretches. But to count as hyperbolic it has to be larger in size than ε₂ in both, and no such range is 0.05 eV wide. Within that stretch it comes nearest at 0.33 eV, where ε is 19 + 40i across c and −48 + 98i along c."]}, "run_times": {"this_property": ["r²SCAN single point with independent-particle optics (4 atoms, 972 k-points, 486-point k-mesh for the optics, 65 bands, k·p interpolation between the k-points): 50 s on 4 vCPUs (AMD EPYC)."]}}